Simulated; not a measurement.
{"formula": "FeRh4Al5", "space_group": "P4/mmm", "property": "relaxed structure and formation energy", "method": {"name": "r²SCAN", "program": "dft", "known_error": "On magnetic metals in our tests, it missed measured formation enthalpies by 0.08 eV per atom and volumes by 2% on average. Its competing phases and elements may have used any of our builds. Put on one zero, their energies agreed within 0.13 meV per atom in nine of ten, but about one magnetic run in fifty ended in another state."}, "notes": ["A learned potential took the relaxation's first steps, and DFT finished it. No distortion of lower symmetry was looked for, except any that an order of spins or orbitals brings, so the crystal may be unstable against one.", "The hull is built from a list of measured and predicted phases of these elements, in the same method. Most of those were relaxed by a learned potential and then loosely by DFT, which in a few left the potential's cell as it was.", "In our tests the cohesive energies of 22 transition metals missed by 0.4 eV per atom on average, and a compound carries its elements' errors in proportion.", "The states at the Fermi level are averaged over about 0.1 eV.", "A label such as Rh1 counts that element's sites, in the structure's order.", "The formation energy is relative to ferromagnetic bcc Fe, fcc Rh and fcc Al.", "Our list of phases has no other structure of this formula, so none was compared.", "r²SCAN puts the magnetic metals Cr, Fe and Co too low in energy beside many of their compounds, so one that has been made can seem unstable, most of all where that element is among its competing phases. In our tests, the formation energies of CoSb, Co₂P, Zr₂Co, HfCo₂, FeGe, FeSi and Cr₃Si lay about 0.1 to 0.2 eV per atom above measured ones, but those of Pt's alloys with Cr or Fe (CrPt₃, FePt, FePt₃ and Fe₃Pt) lay about as far below."], "caution": "Some of these results are doubtful; see the notes after them.", "structure": {"cell": {"a": 2.952, "c": 14.735}, "sites": [["Fe", "1a", 0, 0, 0], ["Rh", "2g", 0, 0, 0.1962], ["Rh", "2g", 0, 0, 0.3987], ["Al", "1d", 0.5, 0.5, 0.5], ["Al", "2h", 0.5, 0.5, 0.0898], ["Al", "2h", 0.5, 0.5, 0.295]], "relaxed_in": "r²SCAN", "before_relaxation": {"source": "a calculated one from the Open Quantum Materials Database", "space_group": "P4/mmm", "cell": {"a": 2.976, "c": 14.906}, "sites": [["Fe", "1a", 0, 0, 0], ["Rh", "2g", 0, 0, 0.1963], ["Rh", "2g", 0, 0, 0.3988], ["Al", "1d", 0.5, 0.5, 0.5], ["Al", "2h", 0.5, 0.5, 0.0899], ["Al", "2h", 0.5, 0.5, 0.2953]]}}, "values": {"formation_energy_eV_per_atom": -0.972, "energy_above_hull_meV_per_atom": 10, "cohesive_energy_eV_per_atom": 5.41, "band_gap_eV": 0.0, "states_at_fermi_level_per_eV_per_atom": 0.23, "unenhanced_sommerfeld_coefficient_mJ_per_K2_per_mol_of_atoms": 0.55, "density_g_per_cm3": 7.79, "volume_Å3_per_atom": 12.84, "magnetic_order": "antiferromagnetic", "kind_of_order_is_decided_in_this_method": false, "net_moment_μB_per_formula_unit": 0.0, "dimensions_of_bonding": 3, "is_polar": false, "nearest_neighbours_Å": {"Fe–Al": 2.47, "Rh–Al": 2.55}, "neighbours": {"Fe": "8 Al at 2.47 Å and 2 Rh at 2.89 Å", "Rh1": "8 Al (4 at 2.55 and 4 at 2.61 Å), 1 Fe at 2.89 Å and 5 Rh (4 at 2.95 and 1 at 2.98 Å)", "Rh2": "8 Al (4 at 2.57 and 4 at 2.59 Å) and 6 Rh (4 at 2.95 and 2 at 2.98 Å)", "Al1": "8 Rh at 2.57 Å and 6 Al (4 at 2.95 and 2 at 3.02 Å)", "Al2": "4 Fe at 2.47 Å, 4 Rh at 2.61 Å and 6 Al (1 at 2.65, 4 at 2.95 and 1 at 3.02 Å)", "Al3": "8 Rh (4 at 2.55 and 4 at 2.59 Å) and 6 Al (4 at 2.95 and 2 at 3.02 Å)"}, "shortest_distances_of_other_pairs_Å": {"Fe–Fe": 2.95}, "lowest_mixture_of_other_formulas": [{"formula": "RhAl", "space_group": "Pm-3m", "share_of_atoms": 0.733, "formation_energy_eV_per_atom": -1.167, "structure_is_from": "the Materials Project"}, {"formula": "Fe2Al", "space_group": "P-3m1", "share_of_atoms": 0.15, "formation_energy_eV_per_atom": -0.227, "structure_is_from": "Alexandria"}, {"formula": "Rh2Al5", "space_group": "P6_3/mmc", "share_of_atoms": 0.117, "formation_energy_eV_per_atom": -0.797, "structure_is_from": "the Materials Project"}], "energy_above_that_mixture_meV_per_atom": 10}, "notes_on_the_results": {"notes": ["The relaxed crystal is itself among the listed phases, one from OQMD.", "The magnetic order is undecided, since the lowest states are too close to rank with confidence. DFT often gives a metal weak moments that the real one lacks, so this one's may not be real.", "Its electrons could fill whole bands, but these overlap the next by at least 1.32 eV."]}, "run_times": {"relaxation_and_ground_state": ["The learned potential PET-OMat, first guess at the structure, which DFT may not use (10 atoms): 8 s on 4 vCPUs (Intel Xeon).", "r²SCAN single point, 13 runs (10 atoms): from 7 s (400 k-points, light settings) to 33 s (676 k-points, spin-polarised) on 4 vCPUs (AMD EPYC), summing to 3.0 min.", "r²SCAN single point, 13 runs (spin-polarised): from 11 s (20 atoms, 196 k-points, light settings) to 86 s (40 atoms, 128 k-points, light settings) on 16 vCPUs (AMD EPYC), summing to 6.3 min.", "r²SCAN relaxation, 7 runs: from 5 s (10 atoms, 324 k-points, 2 steps) to 32 s (20 atoms, 360 k-points, spin-polarised, 4 steps) on 16 vCPUs (AMD EPYC), summing to 2.3 min.", "r²SCAN single point with band energies (20 atoms, 432 k-points, bands at 103 k-points, spin-polarised): 36 s on 16 vCPUs (AMD EPYC).", "Together these used 2.7 vCPU-hours."]}}